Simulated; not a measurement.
{"property": "core-level binding energies and their shifts (XPS)", "surface": "fluorinated wurtzite ZnO(10-10), with 11.9 F per nm²", "species": "NF3 (nitrogen trifluoride), after a reaction on the surface. It is split into NO (with O from the slab, with no bond to the surface) and 3 × F (bonded to the surface's Zn). Within the adsorbate 3 F–N bonds opened. Within the slab 3 Zn–O bonds opened and 1 Zn–O bond formed.", "structure_from": "r²SCAN+rVV10 in our DFT code relaxed it, after a search with a learned potential. That search was for the whole adsorbate and met this product on the way, so other products may lie lower, and the barrier to it wasn't calculated. In that functional it lies at -4.60 eV from the clean slab and the free adsorbate.", "series": ["Core levels of the products of the adsorption of fluorinating gases on fluorinated wurtzite ZnO(10-10), with 11.9 F per nm², changing the gas", "Core levels of the products of the adsorption of the compounds MF3 on fluorinated wurtzite ZnO(10-10), with 11.9 F per nm², changing the central atom M", "Core levels of the products of the adsorption of NF3 on fluorinated crystalline oxides, changing the oxide", "Core levels of the products of the adsorption of NF3 on wurtzite ZnO(10-10), changing how the surface is ended"], "slab": "The slab was cut from the bulk crystal, with 4 bilayers, of which the lowest 2 are held. Some of the top layer's O were each exchanged for two F, at places that were sought with the learned potential PET-MAD and ranked in r²SCAN+rVV10. That layer is an oxyfluoride, with about a quarter of the F below the surface. Its back has the same ending, which is held too. Here its cell has 35 F, 64 Zn, 48 O and N in all, on 1.34 nm², which makes 0.75 of the added species per nm². The clean face is metastable, as a rearranged form of a slab of 144 atoms lies about 1.6 eV lower in r²SCAN+rVV10.", "definition": "A binding energy is the energy that takes one electron out of that atom's core shell, with the other electrons relaxed and the nuclei held, as in the main line of an X-ray photoelectron spectrum (XPS). It counts from the clean face's vacuum level, with the substrate's own lines held where they are on the clean face, as spectra are aligned in practice. A measured spectrum counts from the sample's Fermi level, and so lies several eV lower, so it's the distances between the lines here, the substrate's included, that compare with one. A shift is this line less the other, so that a positive one is a higher binding energy. Its initial-state part is the change in the depth of the shell's Kohn–Sham level without a hole, and its final-state part is the rest, which is negative where the hole is better screened. Satellites, multiplets and vibrations are left out.", "method": "Plane-wave PAW DFT in VASP 6.6.1, in r²SCAN, HSE06 and PBEsol, all on that one structure, with a cutoff of 450 eV, real-space projectors, Gaussian smearing of 0.05 eV, the Γ point, and the Coulomb kernel cut off across the vacuum. The PAW files are F, Zn, O and N_GW. Each energy is the difference of two self-consistent total energies, with and without the hole (ΔSCF). The hole is spherical and has no spin, and the rest of the core is frozen. The runs have no spin. The electron leaves the slab. Our own classical correction turns the thin slab, with a hole in every cell, into a thick solid with one hole. It treats the hole as a charge in a layered dielectric (after Komsa and Pasquarello, Phys. Rev. Lett. 110, 095505, 2013), whose permittivity is the slab's own answer to a field in r²SCAN. With a hole the bands' fillings are held, with few or no empty bands, so VASP's warnings of too few bands and of their order are expected. The energy is minimised until a step gains under 3 meV, or for at most 16 steps (twice, if those still gain over 30), in PBEsol from the ground state's orbitals, and then in each other functional from the last one's. That aims at the state which grows out of the ground state, though where the hole pulls an empty level down, electrons can drift into it. Charges are Bader's, from critic2, and count the hole's own. They're only a rough guide to a shift, since a hole makes its atom's basin swell, and the border between two atoms of one element moves easily. So a species' gain of Bader electrons overstates what the hole draws from the slab, most of all where its atom is bonded to the surface. A bond here is a distance within about 0.4 Å of the sum of two covalent radii.", "scale": "The calculation gives only differences, so each functional is made to match one measured line of each element, which no shift depends on: F 1s at 694.31 eV in HF gas (as given by Beach, 1985); N 1s at 405.52 eV in NH3 gas (as given by Jana and Herbert, 2023); Zn 2p3/2 at 1021.8 eV from the Fermi level in zinc (as given by the X-Ray Data Booklet), with HSE06 made to match r²SCAN on ZnMe2 gas instead; O 1s at 539.9 eV in H2O gas (as given by Ozaki et al., 2016). ", "known_errors": "Our lab check was on OH, water and small molecules on oxides, half of them on TiO₂. r²SCAN missed 14 measured shifts between two lines of one element in one sample by 0.30 eV on average, or 11% of their mean size (HSE06 by 0.31 eV and PBEsol by 0.29 eV), and by 1.1 at most, and had the right sign in 14 of the 14 of 0.2 eV or more. It missed 4 distances between lines of unlike elements by 0.34 eV on average, or 0.16% (HSE06 by 0.26 eV and PBEsol by 0.53 eV), and by 0.5 at most. That met our own marks. It had no case like this one, with such a species on this sort of substrate, so these values' errors may be larger. The scale of Zn is set in a metallic crystal, and carries over to other materials less well. On such scales r²SCAN's binding energies of gases were off from measurements by -0.1 to +0.1 eV for Sn, -1.2 to -0.3 eV for Ti, -1.1 to -0.3 eV for Cr, +0.3 to +0.4 eV for Fe and +0.2 to +0.9 eV for Co (at most 0.3%), and no other element was tested. A distance between such a line and another element's has that error too, and shifts between like compounds should be surer. On the molecules by which we chose the PAW files, r²SCAN's shifts differed on average from those of all-electron PySCF, whose whole core relaxes, by 0.03 eV for F (3%; 8 molecules; 0.01 eV in the final-state part alone), 0.04 eV for N (1%; 8 molecules; 0.02 eV in the final-state part alone), 0.14 eV for Zn (6%; 3 molecules; 0.29 eV in the final-state part alone) and 0.03 eV for O (2%; 8 molecules; 0.05 eV in the final-state part alone). In tests on a few insulators and semiconductors, a line moved by 0.03 eV on average and 0.16 at most with the holes twice as far apart, at the same coverage (21 holes, in PBEsol); by 0.03 eV on average and 0.10 at most with a thicker slab (9 holes, in PBEsol); by 0.01 eV on average and 0.08 at most with a finer k-mesh (15 holes, in PBEsol); by 0.03 eV on average and 0.13 at most with a cutoff of 600 eV and exact projectors (9 holes, in r²SCAN). Between our thin slabs of one compound, the distance of the substrate's own lines from each other varies by up to about 0.4 eV (0.7 in SrTiO₃). No shift of a surface species from a free molecule was checked against measurements, and such a one also has the error of the face's vacuum level. The lines are for this coverage, and include the field of the species in the other cells. In three PBEsol tests outside metals, a quarter of the coverage moved a line by 0.14 to 0.37 eV, or 14 to 27% of the species' change to the vacuum level. A line also depends on its structure: bonds 0.02 Å shorter moved one molecule's Hf 4f by 0.22 eV.", "not_calculated": "The lines of 2 further sorts of atom in or beside the species.", "substrate": {"about": "Its own lines are of a hole on one atom near the clean slab's middle, which is only 6 Å under its outermost atoms, moved by their initial-state shifts to the mean of that element's atoms there.", "binding_energy_eV": {"Zn 2p3/2": {"r²SCAN": 1027.9, "HSE06": 1028.14, "PBEsol": 1027.7}, "O 1s": {"r²SCAN": 537.17, "HSE06": 537.24, "PBEsol": 537.19}}, "standard_deviation_of_those_atoms'_levels_in_r²SCAN_eV": {"Zn": 0.08, "O": 0.09}, "electronic_permittivity_in_the_slab's_middle_in_r²SCAN": 4.3, "change_of_the_vacuum_level_from_the_clean_face's_in_r²SCAN_eV": -1.1}, "lines": [{"line": "F 1s", "atom": "F1", "which_is": "F, bonded to 2 Zn of the surface", "atoms_like_it_with_itself": 3, "bond_lengths_ang": {"surface Zn": [1.9, 1.98]}, "height_over_the_clean_face's_outermost_heavy_atom_ang": -1.5, "binding_energy_eV": {"r²SCAN": 691.41, "HSE06": 691.49, "PBEsol": 691.18}, "shifts": [{"from": "free NF3's F bonded to N", "eV": {"r²SCAN": -3.39, "HSE06": -3.36, "PBEsol": -3.59}, "initial-state_part_in_r²SCAN_eV": -1.42, "final-state_part_in_r²SCAN_eV": -1.97}], "in_r²SCAN": {"bader_charge_without_and_with_the_hole_e": [-0.75, -0.03], "species'_gain_of_bader_electrons_with_the_hole": 0.33, "range_of_the_like_atoms'_initial-state_shifts_from_this_one_eV": [-0.12, 0.19], "correction_for_the_hole's_images_already_included_eV": 2.49}}, {"line": "N 1s", "atom": "N2", "which_is": "N, bonded to O of the surface", "atoms_like_it_with_itself": 1, "bond_lengths_ang": {"surface O": [1.09]}, "height_over_the_clean_face's_outermost_heavy_atom_ang": 0.7, "binding_energy_eV": {"r²SCAN": null, "HSE06": null, "PBEsol": null}}, {"line": "Zn 2p3/2", "atom": "Zn3", "which_is": "surface Zn bonded to O and 2 F, and to 2 F of the species", "atoms_like_it_with_itself": 1, "bond_lengths_ang": {"O": [1.94], "F": [1.99, 2.09], "species F": [1.9, 2.07]}, "height_over_the_clean_face's_outermost_heavy_atom_ang": -2.7, "binding_energy_eV": {"r²SCAN": 1028.76, "HSE06": 1029.07, "PBEsol": 1028.4}, "shifts": [{"from": "the substrate's own line", "eV": {"r²SCAN": 0.86, "HSE06": 0.93, "PBEsol": 0.71}, "initial-state_part_in_r²SCAN_eV": 0.09, "final-state_part_in_r²SCAN_eV": 0.77}], "in_r²SCAN": {"bader_charge_without_and_with_the_hole_e": [1.43, 2.05], "correction_for_the_hole's_images_already_included_eV": 2.4}}, {"line": "O 1s", "atom": "O4", "which_is": "surface O bonded to N of the species", "atoms_like_it_with_itself": 1, "bond_lengths_ang": {"species N": [1.09]}, "height_over_the_clean_face's_outermost_heavy_atom_ang": 1.6, "binding_energy_eV": {"r²SCAN": null, "HSE06": null, "PBEsol": null}}, {"line": "Zn 2p3/2", "atom": "Zn5", "which_is": "surface Zn bonded to 2 O and F, and to 2 F of the species", "atoms_like_it_with_itself": 1, "bond_lengths_ang": {"O": [2.0, 2.0], "F": [2.11], "species F": [1.98, 2.1]}, "height_over_the_clean_face's_outermost_heavy_atom_ang": -2.5, "binding_energy_eV": {"r²SCAN": 1028.67, "HSE06": 1028.94, "PBEsol": 1028.33}, "shifts": [{"from": "the substrate's own line", "eV": {"r²SCAN": 0.77, "HSE06": 0.81, "PBEsol": 0.63}, "initial-state_part_in_r²SCAN_eV": 0.22, "final-state_part_in_r²SCAN_eV": 0.55}], "in_r²SCAN": {"bader_charge_without_and_with_the_hole_e": [1.39, 1.99], "correction_for_the_hole's_images_already_included_eV": 2.44}}, {"line": "Zn 2p3/2", "atom": "Zn6", "which_is": "surface Zn bonded to 3 F and O, and to F of the species", "atoms_like_it_with_itself": 1, "bond_lengths_ang": {"F": [1.93, 1.97, 2.1], "O": [2.1], "species F": [2.07]}, "height_over_the_clean_face's_outermost_heavy_atom_ang": -1.2, "binding_energy_eV": {"r²SCAN": 1028.55, "HSE06": 1028.81, "PBEsol": 1028.23}, "shifts": [{"from": "the substrate's own line", "eV": {"r²SCAN": 0.65, "HSE06": 0.68, "PBEsol": 0.53}, "initial-state_part_in_r²SCAN_eV": -0.27, "final-state_part_in_r²SCAN_eV": 0.92}], "in_r²SCAN": {"bader_charge_without_and_with_the_hole_e": [1.48, 2.1], "correction_for_the_hole's_images_already_included_eV": 2.56}}], "agreement_of_the_functionals": {"shifts_whose_sign_they_agree_on": 4, "shifts_whose_sign_they_disagree_on": 0, "their_mean_span": "0.20 eV, or 14% of the shifts' mean size"}, "clean_face's_top_atoms'_binding_energies_in_r²SCAN_eV": ["F bonded to 2 Zn, 0.0 Å deep: 690.70", "Zn bonded to 2 O and 2 F, 1.2 Å deep: 1028.17", "O bonded to 3 Zn, 1.8 Å deep: 536.53", "F bonded to 3 Zn, 1.9 Å deep: 691.98", "Zn bonded to 3 F and O, 1.4 Å deep: 1028.73", "Zn bonded to 3 O and F, 2.6 Å deep: 1027.94", "O bonded to 4 Zn, 2.6 Å deep: 536.99", "F bonded to 2 Zn, 0.6 Å deep: 691.15"], "structure": {"about": "In Å, with z along the outward normal. The atoms with lines are numbered, and the rest of the species and the slab's nearest atoms follow.", "cell_ang": [[12.903, 0.0, 0.0], [0.0, 10.392, 0.0], [0.0, 0.0, 25.0]], "atoms": ["F1 0.00 0.00 0.00", "N2 1.68 -0.80 2.26", "Zn3 -1.37 -0.52 -1.21", "O4 2.38 -0.90 3.09", "Zn5 1.71 -0.03 -1.00", "Zn6 3.21 2.16 0.35", "F 2.64 0.24 0.86", "F -0.31 -2.30 -1.28", "F 5.01 1.99 1.04", "O -1.62 -0.88 -3.10", "F 1.77 2.74 1.57", "F -3.10 -1.07 -0.39", "O 1.60 -0.83 -2.83", "O 1.64 1.97 -1.03", "Zn 0.25 -3.66 0.14", "F -1.88 1.49 -1.41", "F 3.41 4.14 -0.33", "F 3.33 -1.36 -0.87", "F 1.67 -2.73 1.29", "Zn -1.58 -2.85 -3.10", "F 4.50 1.45 -1.42", "Zn 1.60 -2.84 -2.77", "F -2.26 -3.93 -1.49", "O 1.90 -3.81 -1.09", "Zn 0.28 2.64 0.33", "F -1.52 -3.36 0.93", "O 0.07 -3.49 -3.93", "F -1.49 2.32 0.98", "Zn 1.63 2.26 -2.96", "Zn 0.07 -0.32 -3.94", "Zn 3.18 -0.33 -3.89", "Zn 5.06 -0.47 -1.22"]}, "run_times": ["the ground state of a slab in VASP, in PBEsol and then r²SCAN and then HSE06, with its answer to a field (148 atoms): 3,011 s on 16 vCPUs (Intel Xeon).", "a core hole of a slab in VASP, in PBEsol and then r²SCAN and then HSE06, 6 runs (148 atoms): 2,745 to 5,102 s each on 16 vCPUs (AMD EPYC, Intel Xeon)."]}